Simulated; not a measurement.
{"formula": "MgGeAs2", "space_group": "I-42d", "property": "barrier to an ion's migration", "of": {"ion": "Mg", "charge": 2, "mechanism": "vacancy", "path": "the easiest"}, "method": {"name": "HSE06 in a supercell, on paths from nudged elastic bands in the learned potential PET-MAD", "program": "The DFT code, with UPET 0.3.1 and ASE 3.30 for the paths", "known_error": "In our tests on 21 barriers of charged defects in insulators, nearly all of them vacancies, HSE06 missed the measured one by 0.16 eV on average and was too low in 17, where r²SCAN missed by 0.13 eV."}, "notes": ["The barrier is the least energy, above the lowest form of one isolated vacancy, at which the hops that were found join into an endless path. The energy to make the vacancy, its binding to other defects, and zero-point motion are left out.", "The supercell has 64 atoms and repeats every 11.9 Å, with the crystal's lattice held. The vacancy is made by removing Mg²⁺, against a uniform background charge, so no polaron goes with it. The lattice is r²SCAN's, and HSE06's own could give another barrier. The potential has no notion of charge, so its own energies may be those of another charge.", "The potential's own figures and the size corrections come from structures that the learned potential PET-MAD relaxed and DFT didn't. The potential was trained on r²SCAN, and has no notion of charge.", "Each energy has its own size correction, for the strain between the defect and its periodic copies, which the potential finds in a cell of 320 atoms. By a sum over point charges, the charge's interaction with its copies makes the barrier too high by about 0.5 eV divided by the static permittivity, which wasn't calculated.", "HSE06 samples the supercell's whole zone with one special k-point.", "The search follows a limited number of forms and hops, and can miss a lower path.", "Fixed settings of the search for hops, unless a run says otherwise: BFGS relaxes the defect's forms to 0.015 eV/Å or for 150 steps, whichever comes first. Each hop is first relaxed halfway along, in up to 5 of the roomiest ways past the atoms in between. Only hops that may bear on a barrier, and a few more, get a band, by one of those ways. Another way gets one only if its middle lies below that band's top, so a lower way can be missed. A band starts with 5 to 9 images between its ends, and has springs of 1 eV/Å² and the improved tangent. FIRE moves it to 0.3 eV/Å or for 25 steps, and then, with its top image climbing and looser limits for the others, to 0.04 eV/Å or for 80 steps. A band that passes a resting place is split there. A top image that hasn't settled is then moved on its own, by BFGS. A hop is given up if its ends relax to other places, if over 0.12 eV/Å is left on its top image, or if an atom jumps over 2.2 Å between images. In a larger cell BFGS relaxes each form and saddle to 0.01 eV/Å or for 110 steps, with a saddle kept from moving along its band. Any band still running 120 minutes into the search is stopped, and so is any relaxation at 180 minutes.", "Fixed settings of DFT's correction of a hop: it takes up to 10 quasi-Newton steps, which start from the potential's force constants and move no atom over 0.2 Å. They end once the next is predicted to change the energy by under 0.02 eV, or 0.06 after the last that is allowed, and that change is added. A saddle whose first forces reach 0.15 eV/Å (rms) is also tested by a step off it, if any step is left. HSE06 takes its own such steps after the semilocal functional's, from that one's geometry and force constants wherever it has settled the cell.", "The remaining notes are on the crystal's structure and ground state.", "The gap in r²SCAN is typically 20 to 30% too narrow, by our tests."], "structure": {"cell": {"a": 5.962, "c": 11.097}, "sites": [["Mg", "4a", 0, 0, 0], ["Ge", "4b", 0, 0, 0.5], ["As", "8d", 0.2752, 0.25, 0.125]], "relaxed_in": "r²SCAN", "starting_structure": "a calculated one from the Materials Project"}, "values": {"barrier_eV": 0.73, "path_crosses_the_crystal": "in all three directions", "hops_calculated_in_DFT": [{"between": "two Mg sites", "length_Å": 4.07, "direction": "along ⟨201⟩", "saddle_above_the_lowest_form_eV": 0.73}], "neighbours_of_the_moving_ion": {"at_the_limiting_saddle": "4 As at 2.52 to 2.81 Å, 1 more As at 3.12 Å and 2 Ge at 3.17 to 3.28 Å", "nearest_other_atom_there": "As at 3.71 Å", "nearest_As_there_had_they_not_moved": "2.33 to 2.96 Å", "nearest_As_when_it_is_on_its_lattice_site": "4 at 2.62 Å"}, "size_correction_in_the_barrier_eV": 0.0, "by_the_learned_potential_alone": {"barrier_eV": 0.65, "energies_along_the_limiting_hop_without_size_correction_eV": [0.0, 0.34, 0.66, 0.59, 0.51, 0.45, 0.38, 0.16, 0.0], "limiting_hop_bows_by_Å": 0.7}}, "ground_state": {"method": "r²SCAN", "program": "dft", "energy_above_hull_meV_per_atom": 8, "magnetic_order": "none"}, "notes_on_the_results": {"notes": ["For the vacancy, DFT's energy is that of a structure which the potential relaxed and DFT didn't, since DFT's forces on it were already small.", "For comparison, r²SCAN by the DFT code puts the limiting saddle 0.71 eV above the same form of the vacancy, with the same correction for the cell's size, where HSE06 has 0.73. r²SCAN's forces were already small for the vacancy, which it left as the potential had relaxed it.", "On the vacancy as the potential had relaxed it, HSE06 found forces of 0.05 eV/Å (rms), for which the change from relaxing, under 0.02 eV, was only estimated. On the saddle as r²SCAN had relaxed it, HSE06 found forces of 0.03 eV/Å (rms), for which the change from relaxing, under 0.02 eV, was only estimated.", "In the supercell the potential has 0.66 eV for the saddle that limits its own easiest path, and on the same structures, with no atom moved, a second potential, PET-OMat, has 0.67 eV."]}, "run_times": {"this_property": ["HSE06 single point, 3 runs: from 14 s (8 atoms, 32 k-points) to 1.8 min (63 atoms, 1 k-point, charged cell) on 16 vCPUs (AMD EPYC), summing to 3.7 min.", "r²SCAN single point, 4 runs: from 3 s (8 atoms, 32 k-points) to 47 s (63 atoms, 1 k-point, charged cell) on 4 vCPUs (AMD EPYC), summing to 2.2 min.", "The learned potential PET-MAD, relaxations and nudged elastic bands for a vacancy's hops, then single points of the smaller cell in PET-OMat (63 atoms, at least 1 path, minima and saddles relaxed again with 319 atoms): 3.8 min on 16 vCPUs (AMD EPYC).", "The learned potential PET-MAD, finite-difference Hessian to precondition DFT's steps, 2 runs (63 atoms): 34 to 36 s each on 4 vCPUs (Intel Xeon).", "Together these used 2.2 vCPU-hours."]}}